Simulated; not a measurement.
{"formula": "CsK2GaBr4", "space_group": "Cmcm", "property": "relaxed structure and formation energy", "method": {"name": "r²SCAN+rVV10", "program": "dft"}, "notes": ["A learned potential took the relaxation's first steps, and DFT finished it. No distortion of lower symmetry was looked for, except any that an order of spins or orbitals brings, so the crystal may be unstable against one.", "The hull is built from a list of measured and predicted phases of these elements, in the same method. Most of those were relaxed by a learned potential and then loosely by DFT, which in a few left the potential's cell as it was.", "A label such as Br1 counts that element's sites, in the structure's order.", "The formation energy is relative to bcc Cs, bcc K, α-Ga and solid Br₂.", "Our list of phases has no other structure of this formula, so none was compared.", "The gap of a halide in r²SCAN+rVV10 is typically 25 to 35% too narrow, by our tests."], "structure": {"cell": {"a": 5.097, "b": 15.858, "c": 14.813}, "sites": [["Cs", "4c", 0, 0.1325, 0.25], ["K", "8f", 0, 0.3782, 0.0505], ["Ga", "4c", 0, 0.8773, 0.25], ["Br", "4a", 0, 0, 0], ["Br", "4c", 0, 0.4747, 0.25], ["Br", "8f", 0, 0.2506, 0.6165]], "relaxed_in": "r²SCAN+rVV10", "before_relaxation": {"source": "a calculated one from the Alexandria database", "space_group": "Cmcm", "cell": {"a": 5.028, "b": 16.373, "c": 16.081}, "sites": [["Cs", "4c", 0, 0.1236, 0.25], ["K", "8f", 0, 0.3757, 0.0498], ["Ga", "4c", 0, 0.8598, 0.25], ["Br", "4a", 0, 0, 0], ["Br", "4c", 0, 0.4603, 0.25], ["Br", "8f", 0, 0.2592, 0.6175]]}}, "values": {"formation_energy_eV_per_atom": -1.563, "energy_above_hull_meV_per_atom": 129, "cohesive_energy_eV_per_atom": 3.01, "band_gap_eV": 3.16, "gap_is_direct": false, "least_direct_gap_eV": 3.19, "density_g_per_cm3": 3.33, "volume_Å3_per_atom": 37.42, "magnetic_order": "none", "dimensions_of_bonding": 3, "is_polar": false, "nearest_neighbours_Å": {"Ga–Br": 2.83, "K–Br": 3.2, "Cs–Br": 3.57}, "neighbours": {"Cs": "8 Br (2 at 3.57, 4 at 3.72 and 2 at 4.26 Å) and 1 Ga at 4.05 Å", "K": "6 Br at 3.20 to 3.41 Å [KBr₆ octahedron, angles 81 to 102°]", "Ga": "4 Br (2 at 2.83 and 2 at 2.98 Å) [GaBr₄, with angles of 89, 112 and 118°]", "Br1": "4 K at 3.28 Å and 2 Cs at 4.26 Å", "Br2": "2 Ga at 2.98 Å (118° apart), 2 K at 3.33 Å and 2 Cs at 3.57 Å", "Br3": "1 Ga at 2.83 Å, 3 K (1 at 3.20 and 2 at 3.41 Å) and 2 Cs at 3.72 Å"}, "shortest_distances_of_other_pairs_Å": {"K–Ga": 3.9}, "lowest_mixture_of_other_formulas": [{"formula": "KBr", "space_group": "Fm-3m", "share_of_atoms": 0.5, "formation_energy_eV_per_atom": -1.979, "structure_is_from": "the Materials Project"}, {"formula": "CsGaBr3", "space_group": "P2_1/c", "share_of_atoms": 0.312, "formation_energy_eV_per_atom": -1.422, "structure_is_by_analogy": true}, {"formula": "CsBr", "space_group": "Pm-3m", "share_of_atoms": 0.125, "formation_energy_eV_per_atom": -2.06, "structure_is_from": "the Materials Project"}, {"formula": "Ga", "share_of_atoms": 0.062}], "energy_above_that_mixture_meV_per_atom": 129}, "notes_on_the_results": {"notes": ["Through its 4 Br, Ga shares corners with 2 Ga (Ga–Br–Ga 118°). That count leaves out Cs and K.", "No moments survive from a start with parallel spins.", "The band gap is indirect, from the zone-boundary point k = (0.5, 0.5, 0) to the zone-boundary point k = (0, 1, 0). The least direct gap lies at the zone-boundary point k = (0.5, 0.5, 0). Here k is in the reciprocal axes of the conventional cell."], "on_the_method": {"known_error": "On compounds with a large volume per atom in our tests, it missed measured formation enthalpies by 0.06 eV per atom and volumes by 1.7% on average. Its competing phases and elements may have used any of our builds. Put on one zero, their energies agreed within 0.13 meV per atom in nine of ten, but about one magnetic run in fifty ended in another state."}}, "run_times": {"relaxation_and_ground_state": ["The learned potential PET-MAD, first guess at the structure, which DFT may not use (16 atoms): 17 s on 4 vCPUs (AMD EPYC).", "r²SCAN+rVV10 single point (16 atoms, 20 k-points, spin-polarised): 13 s on 4 vCPUs (AMD EPYC).", "r²SCAN+rVV10 relaxation, 2 runs (16 atoms): 7 s (80 k-points, 2 steps) and 10 s (20 k-points, 8 steps) on 16 vCPUs (AMD EPYC).", "r²SCAN+rVV10 single point with band energies (16 atoms, 24 k-points, bands at 29 k-points): 5 s on 16 vCPUs (AMD EPYC).", "r²SCAN+rVV10 single point with band energies (16 atoms, 24 k-points, bands at 9 k-points): 10 s on 4 vCPUs (AMD EPYC).", "Together these used 8.5 vCPU-minutes."]}}